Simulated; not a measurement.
{"material": "amorphous SiO₂/largely crystalline HfO₂ with an oxide layer of 75% Be and 25% Ge", "family": "dipole layers between amorphous silica and largely crystalline hafnia", "design": {"dopant": "Be", "codopant": "Ge", "share": 25}, "added_cations_1e14_per_cm2": {"Be": 5.44, "Ge": 1.81}, "method": "Learned potentials made this structure. NEP89 quenched the two films, and PET-MAD relaxed them, and then, with every mass set to 25 u, melted the middle of the stack at 5000 K, held it at 3200 K for 4.5 ps, cooled it to 1400 K in 9 ps and then to 100 K, and relaxed it. r²SCAN at 500 eV (PAW, Γ point, dipole correction) then relaxed it for up to 12 steps, towards 0.12 eV/Å. Atoms tagged 0 stayed where the potentials put them, and those tagged 2 moved as one body. The undoped stacks' and crystalline oxides' values were calculated beforehand in the DFT code, with the same PAW files. A threshold shift is the vacuum step of a blank, which is the same stack with a layer of HfO₂, less this stack's.", "check_against_measurements": "This method missed its check: for six elements, differences between mean shifts were 0.32 V off, where 0.25 was allowed and predicting no change gives 0.44. That supports a large change's direction, and not its size. The other quantities are unchecked. No measured shift was compared for Be. No measured shift was compared for Ge.", "limits": "There is no silicon channel, gate metal or fixed charge, and the layer was put at the interface by hand. The potentials have no explicit long-range electrostatics. PET-MAD's energies favour large dipoles more than r²SCAN's do, so it probably exaggerates differences between layers. The slab's free faces can set its gap. The melt's height is fixed by an assumed volume for each oxide, which the added thickness mostly repeats.", "note": "This is one small glass. Its step scatters from glass to glass by 0.6 to 1.2 V, depending on the layer, so only the mean of many is a prediction. A state's shares are as the DFT code divides it among the atoms, and another division would give other shares.", "zero_of_the_shifts": "The blank only adds HfO₂ to HfO₂, which should shift nothing, yet its vacuum step lies 0.26 ± 0.05 V from that of the stack with no layer, for an unknown cause. So the zero of these shifts is unsure by about that much, and those from the blank were mostly more negative than the measured ones.", "threshold_shift_of_all_cells_V": {"mean": 0.095, "standard_error": 0.079, "cells": 124, "mean_from_the_stack_with_no_layer": 0.355}, "r2SCAN": {"vacuum_step_hafnia_less_silica_eV": -1.45, "slab_gap_eV": 4.129, "highest_filled_state_shares": {"Si": 0.0, "O": 0.95, "Hf": 0.04, "Be": 0.01, "Ge": 0.0}, "lowest_empty_state_shares": {"Si": 0.0, "O": 0.41, "Hf": 0.58, "Be": 0.0, "Ge": 0.0}, "threshold_shift_V": -0.176, "largest_force_left_eV_per_angstrom": 0.102, "dopants": {"Be": {"effective_coordination_number": 3.43, "oxygen_bond_angstrom": 1.606, "share_of_its_oxygens_on_Si": 0.39, "share_of_its_oxygens_on_Hf": 0.72}, "Ge": {"effective_coordination_number": 3.99, "oxygen_bond_angstrom": 1.747, "share_of_its_oxygens_on_Si": 0.25, "share_of_its_oxygens_on_Hf": 0.75}}, "Si_O_Si_bridges": 43, "oxygens_on_one_Si": 11, "O_O_bonds": 0}, "structure_from_the_learned_potentials": {"cell_angstrom": [10.5, 10.5, 28.0], "elements": "Si Si O O Si O O Si O Si Si Si O O O O Si Si O O O O Si O O O O O Si O Si O O O O O Si O Si O Si O O O O O O O O O Si O Si Si Si Si O Si O O O O O Si Si O O O O O O Si O O O O O O Hf O O O O O Hf O O Hf O Hf O O Hf O O O Hf Hf O Hf Hf O O Hf O O O O Hf Hf O Hf Hf Hf O O O O Hf O O O O O O O Hf O Hf Hf O O Hf O O O O Hf Hf Hf O Hf O O O O O O O O Be Ge O O Be Be O Ge Be O Be Be", "tags": "100111101110010111010010101001011010100111000111111010001110000100111010112212212112222221111121121222211212222121211112221111112122212121211122111111111111111111", "positions_angstrom": [[6.464, 2.379, 11.36], [10.06, 7.42, 6.351], [2.42, 7.739, 7.49], [3.073, 8.03, 9.836], [10.421, 1.225, 13.319], [0.655, 3.387, 9.654], [6.262, 5.673, 10.234], [6.4, 3.985, 6.898], [5.058, 10.022, 10.227], [1.763, 4.55, 13.654], [7.404, 0.612, 13.686], [7.18, 6.887, 6.045], [9.618, 8.591, 7.403], [4.064, 0.03, 12.658], [2.889, 2.609, 8.414], [0.824, 9.416, 9.945], [0.463, 3.481, 11.26], [7.466, 4.753, 9.631], [6.654, 5.325, 5.955], [9.887, 4.766, 11.731], [2.307, 5.9, 5.694], [6.117, 7.909, 5.314], [5.076, 5.074, 11.184], [0.992, 3.598, 6.888], [4.098, 4.382, 10.072], [8.722, 7.001, 5.485], [0.556, 6.825, 10.348], [6.251, 1.048, 8.461], [8.091, 9.01, 7.768], [5.742, 3.955, 12.205], [3.432, 8.661, 8.34], [2.565, 0.775, 10.57], [0.826, 2.071, 14.376], [0.709, 1.144, 8.335], [4.902, 1.963, 11.016], [4.889, 4.062, 7.467], [9.658, 6.252, 10.906], [2.571, 5.163, 8.168], [4.986, 8.916, 5.939], [1.799, 8.158, 12.147], [1.654, 0.168, 9.33], [0.487, 10.268, 13.059], [0.806, 8.001, 5.447], [0.138, 6.085, 7.112], [6.625, 2.439, 6.316], [7.471, 9.658, 12.909], [7.204, 0.959, 10.854], [7.469, 3.389, 10.512], [10.313, 2.164, 11.947], [8.766, 5.718, 9.694], [3.933, 6.587, 13.645], [2.778, 10.134, 8.332], [1.595, 8.094, 10.568], [1.266, 2.675, 8.222], [3.678, 4.028, 8.534], [6.469, 0.862, 6.837], [2.344, 6.071, 13.732], [4.101, 0.552, 11.125], [6.878, 2.046, 12.964], [7.447, 4.266, 8.097], [7.717, 10.283, 6.78], [4.834, 8.659, 7.546], [3.55, 8.438, 5.253], [6.537, 0.054, 9.72], [1.484, 5.181, 6.942], [7.299, 7.582, 7.53], [1.76, 3.97, 12.115], [7.627, 9.427, 9.268], [8.926, 1.079, 13.988], [5.354, 0.035, 5.912], [4.411, 6.22, 12.118], [2.321, 7.546, 5.875], [0.718, 7.343, 15.704], [3.848, 8.12, 14.106], [3.759, 4.37, 22.696], [6.204, 7.864, 22.744], [9.78, 9.27, 16.859], [6.524, 6.112, 20.932], [7.641, 0.864, 21.212], [2.775, 4.617, 19.134], [3.803, 6.109, 20.736], [2.135, 9.865, 15.209], [4.6, 7.888, 18.881], [9.058, 9.612, 20.735], [7.642, 4.364, 21.218], [9.012, 7.865, 22.693], [3.758, 0.865, 22.687], [2.393, 7.862, 21.214], [6.2, 0.86, 22.737], [8.847, 6.075, 18.314], [7.729, 0.69, 19.057], [0.174, 4.557, 14.179], [8.876, 9.651, 18.657], [7.954, 4.474, 13.908], [9.006, 0.866, 22.688], [7.073, 7.105, 14.141], [1.183, 8.616, 13.961], [10.306, 6.112, 22.321], [3.089, 6.572, 17.169], [2.393, 4.364, 21.218], [5.058, 9.61, 22.315], [6.523, 2.614, 20.93], [1.278, 9.613, 20.934], [10.413, 3.324, 16.092], [1.655, 1.928, 16.574], [6.203, 4.359, 22.747], [8.422, 6.963, 16.463], [9.052, 2.618, 20.736], [5.055, 6.111, 22.323], [2.39, 0.864, 21.216], [3.802, 2.62, 20.737], [3.821, 9.697, 18.547], [7.644, 7.862, 21.217], [8.854, 2.364, 18.464], [1.274, 6.112, 20.927], [0.153, 3.288, 18.276], [10.371, 0.49, 18.735], [0.23, 6.494, 18.241], [2.296, 2.856, 18.309], [9.01, 4.37, 22.693], [3.806, 9.61, 20.731], [1.273, 2.613, 20.926], [2.655, 0.961, 19.038], [9.599, 8.341, 14.33], [6.872, 2.637, 17.544], [8.039, 7.82, 19.05], [4.17, 10.114, 14.567], [4.786, 10.472, 17.003], [10.305, 9.612, 22.323], [4.298, 5.989, 18.552], [0.954, 7.86, 22.743], [0.949, 0.864, 22.745], [5.055, 2.613, 22.322], [7.905, 4.331, 19.079], [0.953, 4.36, 22.744], [6.056, 5.376, 17.484], [3.762, 7.863, 22.686], [0.927, 0.011, 17.081], [10.304, 2.613, 22.32], [7.168, 5.611, 15.487], [1.444, 4.588, 16.55], [5.36, 1.898, 16.406], [6.529, 9.611, 20.924], [9.052, 6.114, 20.735], [8.749, 4.534, 16.613], [4.812, 5.689, 14.688], [3.768, 1.478, 15.042], [2.888, 3.697, 14.49], [6.267, 0.423, 14.847], [5.782, 3.483, 15.008], [4.388, 4.203, 14.813], [1.399, 6.287, 16.932], [9.385, 1.713, 16.65], [4.062, 3.003, 17.36], [2.376, 2.179, 15.066], [6.599, 3.549, 13.608], [8.895, 7.226, 11.938], [8.198, 8.113, 13.309], [9.37, 4.603, 13.317], [2.085, 9.145, 17.896], [6.78, 4.083, 17.991], [9.645, 7.921, 15.927]]}, "structure_after_r2SCAN": {"cell_angstrom": [10.5, 10.5, 28.0], "elements": "Si Si O O Si O O Si O Si Si Si O O O O Si Si O O O O Si O O O O O Si O Si O O O O O Si O Si O Si O O O O O O O O O Si O Si Si Si Si O Si O O O O O Si Si O O O O O O Si O O O O O O Hf O O O O O Hf O O Hf O Hf O O Hf O O O Hf Hf O Hf Hf O O Hf O O O O Hf Hf O Hf Hf Hf O O O O Hf O O O O O O O Hf O Hf Hf O O Hf O O O O Hf Hf Hf O Hf O O O O O O O O Be Ge O O Be Be O Ge Be O Be Be", "tags": "100111101110010111010010101001011010100111000111111010001110000100111010112212212112222221111121121222211212222121211112221111112122212121211122111111111111111111", "positions_angstrom": [[6.547, 2.416, 11.33], [10.06, 7.42, 6.351], [2.42, 7.739, 7.49], [3.13, 8.026, 9.822], [10.692, 1.266, 13.238], [0.681, 3.439, 9.596], [6.334, 5.698, 10.167], [6.4, 3.985, 6.898], [5.092, 10.039, 10.222], [1.965, 4.551, 13.542], [7.675, 0.685, 13.556], [7.18, 6.887, 6.045], [9.618, 8.591, 7.403], [4.148, 0.017, 12.635], [2.889, 2.609, 8.414], [0.869, 9.424, 9.96], [0.587, 3.519, 11.197], [7.538, 4.77, 9.607], [6.654, 5.325, 5.955], [10.02, 4.79, 11.657], [2.307, 5.9, 5.694], [6.117, 7.909, 5.314], [5.161, 5.102, 11.122], [0.992, 3.598, 6.888], [4.157, 4.39, 10.048], [8.722, 7.001, 5.485], [0.644, 6.808, 10.2], [6.251, 1.048, 8.461], [8.091, 9.01, 7.768], [5.849, 3.998, 12.153], [3.432, 8.661, 8.34], [2.618, 0.802, 10.56], [1.099, 2.165, 14.246], [0.709, 1.144, 8.335], [4.972, 1.986, 11.047], [4.889, 4.062, 7.467], [9.769, 6.261, 10.816], [2.571, 5.163, 8.168], [4.986, 8.916, 5.939], [1.824, 8.056, 12.089], [1.678, 0.186, 9.341], [0.847, 10.342, 13.025], [0.806, 8.001, 5.447], [0.138, 6.085, 7.112], [6.625, 2.439, 6.316], [7.772, 9.739, 12.774], [7.254, 0.982, 10.816], [7.566, 3.41, 10.482], [10.501, 2.172, 11.862], [8.843, 5.722, 9.637], [4.072, 6.629, 13.543], [2.778, 10.134, 8.332], [1.642, 8.076, 10.517], [1.266, 2.675, 8.222], [3.678, 4.028, 8.534], [6.469, 0.862, 6.837], [2.519, 6.068, 13.641], [4.156, 0.578, 11.123], [7.122, 2.137, 12.891], [7.447, 4.266, 8.097], [7.717, 10.283, 6.78], [4.834, 8.659, 7.546], [3.55, 8.438, 5.253], [6.564, 0.06, 9.714], [1.484, 5.181, 6.942], [7.299, 7.582, 7.53], [1.911, 4.01, 11.993], [7.644, 9.428, 9.267], [9.195, 1.126, 13.885], [5.354, 0.035, 5.912], [4.529, 6.294, 12.009], [2.321, 7.546, 5.875], [1.07, 7.364, 15.569], [3.892, 8.164, 13.999], [4.181, 4.38, 22.507], [6.626, 7.874, 22.555], [10.301, 9.3, 16.753], [6.946, 6.122, 20.743], [8.063, 0.874, 21.023], [3.132, 4.635, 18.959], [4.225, 6.119, 20.547], [2.451, 9.919, 15.255], [5.11, 7.848, 18.651], [9.48, 9.622, 20.546], [8.064, 4.373, 21.029], [9.434, 7.874, 22.504], [4.18, 0.875, 22.498], [2.815, 7.871, 21.024], [6.621, 0.87, 22.548], [9.265, 6.106, 18.172], [8.078, 0.68, 18.882], [0.371, 4.592, 14.074], [9.281, 9.686, 18.466], [8.149, 4.589, 13.79], [9.428, 0.876, 22.499], [7.32, 7.273, 14.112], [1.516, 8.672, 13.907], [10.728, 6.122, 22.132], [3.476, 6.563, 16.984], [2.815, 4.373, 21.029], [5.48, 9.62, 22.126], [6.945, 2.624, 20.74], [1.7, 9.623, 20.745], [10.692, 3.348, 15.946], [1.939, 1.936, 16.438], [6.625, 4.369, 22.558], [8.814, 7.046, 16.346], [9.474, 2.627, 20.546], [5.477, 6.12, 22.134], [2.811, 0.874, 21.027], [4.224, 2.63, 20.548], [4.316, 9.634, 18.412], [8.066, 7.872, 21.028], [9.17, 2.377, 18.309], [1.696, 6.121, 20.738], [0.45, 3.346, 18.1], [10.715, 0.584, 18.577], [0.646, 6.515, 18.094], [2.584, 2.893, 18.131], [9.432, 4.38, 22.504], [4.228, 9.62, 20.542], [1.694, 2.622, 20.737], [2.98, 0.932, 18.772], [9.91, 8.398, 14.224], [7.158, 2.673, 17.421], [8.459, 7.854, 18.892], [4.447, 10.153, 14.552], [5.072, 10.481, 16.783], [10.727, 9.621, 22.134], [4.68, 5.957, 18.35], [1.376, 7.87, 22.554], [1.371, 0.874, 22.556], [5.477, 2.622, 22.133], [8.275, 4.371, 18.91], [1.375, 4.37, 22.555], [6.421, 5.409, 17.279], [4.184, 7.873, 22.497], [1.502, -0.039, 17.102], [10.726, 2.623, 22.131], [7.488, 5.744, 15.396], [1.771, 4.598, 16.379], [5.66, 1.984, 16.256], [6.951, 9.621, 20.735], [9.474, 6.124, 20.546], [9.008, 4.606, 16.483], [5.01, 5.761, 14.549], [4.046, 1.52, 14.908], [3.143, 3.714, 14.32], [6.551, 0.467, 14.72], [6.005, 3.541, 14.887], [4.619, 4.264, 14.664], [1.778, 6.294, 16.762], [9.575, 1.824, 16.473], [4.344, 3.081, 17.179], [2.651, 2.211, 14.924], [6.818, 3.647, 13.512], [9.05, 7.249, 11.857], [8.483, 8.205, 13.235], [9.566, 4.675, 13.228], [2.566, 8.999, 17.939], [7.24, 4.149, 17.736], [10.032, 7.978, 15.806]]}, "run_times": ["melt and quench of 2 cells with the learned potential PET-MAD, 64 runs (162 atoms): 2,275 to 5,627 s each on 4 vCPUs (AMD EPYC, Intel Xeon).", "r²SCAN relaxation, 128 runs (162 atoms): 109 to 960 s each on 16 vCPUs (AMD EPYC, Intel Xeon).", "HSE06 single point, 4 runs (162 atoms): 334 to 816 s each on 16 vCPUs (AMD EPYC, Intel Xeon)."]}